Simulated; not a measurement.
{"step": "Mo((CH3)3CN)2(N(CH3)2)2* → Mo(CH3C(CH2)(CH3)N)((CH3)3CN)(N(CH3)2)2* + H*", "face": "Mo₅Si₃(110)", "about": "Part of a network of reactions for the thermal atomic layer deposition of Mo5Si3 on itself. The slab was cut from the crystal at rev-vdW-DF2's lattice (a = 9.661, c = 4.905 Å), and is 6.8 Å thick, with its lowest 39% of atoms held and Si outermost. In rev-vdW-DF2 it had the lowest surface energy of 18 endings of 3 low-index faces that aren't polar, each in its smallest cell, at chemical potentials midway between those of the film's equilibria with its two neighbouring solids. In rev-vdW-DF2's tests of this slab with Cl, CO and an adatom, a finer k-mesh than the energies' moved an energy of adsorption by up to 0.01 eV (0.7%), a wider cell (where the site was the same) by 0.010 eV (0.5%), and more held layers by 0.11 eV (5.8%), where the percentages are of those energies' mean size.", "method": "Plane-wave PAW DFT in our DFT code. rev-vdW-DF2 made the structures and vibrations, from starts that learned potentials proposed, and r²SCAN+rVV10, optB88-vdW and RPBE are single points on those structures. optB88-vdW is close kin to rev-vdW-DF2, so their agreement shows little, and RPBE has no dispersion, so it binds large fragments too weakly. A star marks what is adsorbed. Each fragment is alone in its cell on a clean face, where a film that grows is crowded and rough. Energies are electronic, with no zero-point energy unless they say so. The slab is Mo50Si40, with its lowest 35 atoms held, in a cell of 1.68 nm² by 27.5 Å, with a dipole correction. Its k-mesh is 2×2 shifted for structures and 3×3 shifted for energies, which are extrapolated from a Gaussian smearing of 0.2 eV. Each energy had a search for lower electronic states. rev-vdW-DF2's also tested for a magnet, and the other methods have spin only where it found one. Wavenumbers are with the slab held still, so by the reduced mass the stretch of a bond to one of its atoms is too low, by up to about half where that atom is much the lighter. Reactants and products are each at their lowest found, and apart, from runs that aren't among those timed here. For a metal complex that any cycle doses, a whole silane, H2, O2, O3 and N2O, that is only among the forms in which it lands from the gas. Free molecules and solids were relaxed in rev-vdW-DF2 too, in cells and meshes of their own, and each method has one cutoff for them and the slab. Atoms count as bonded within 1.22 times the sum of their covalent radii plus 0.1 Å, and hollows of different stacking aren't told apart.", "search": "The learned potential PET-MAD began 18 scans and 40 guesses with the bonds half made, and refined the lowest, which it also tried at 24 other places. Another learned potential climbed from 32 copies of the lowest tops. DFT tried 4 of the lowest paths, and a lower one may exist. Moves between sites and conformers are taken to be faster than the step. One calculator jumped between all these structures, which is the likely cause of any warning on its trajectory's energy.", "known_errors": ["Against 15 barriers of small molecules on Ru, Rh, Ir and NiAl, derived from measurements (three are those of functionals that match molecular beams, one of them RPBE), the mean absolute error was 0.41 eV (46% of the mean size) in rev-vdW-DF2, 0.50 (55%) in r²SCAN+rVV10, 0.35 (39%) in optB88-vdW and 0.16 (18%) in RPBE. On average rev-vdW-DF2 put the 7 from the gas 0.56 eV (77%) too low, the 5 splittings on the surface 0.29 eV (31%) too low and the 3 recombinations 0.28 eV (22%) too high. In rev-vdW-DF2, 29 differences between them of over 0.2 eV (0.87 on average) were 58% off, and 86% had the right sign. So rev-vdW-DF2 missed our pass mark (0.2 eV and 25%, with differences under 50% off and 85% right in sign). RPBE met it. Trends between faces are barely tested. No measured case had a halogen, a precursor or a large ligand, or was on Mo or a silicide.", "In all 26 whole reactions that were checked against tabulated enthalpies (of metal halides, carbonyls and RuO₄), all four methods put the way from the gaseous precursor to the film too far uphill, by a mean 1.6 to 1.9 eV a molecule (47% to 57% of the mean size). Their spread doesn't show this error, and how it's shared among the steps is unknown.", "A random 162 steps were searched again on PET-MAD alone, about three times as hard and from another seed. In rev-vdW-DF2 its top was over 0.1 eV lower (about 14% of a typical barrier) in 24, and that much higher in 11. Only 10 of the lower ones were converged saddles that lead to the products, and those were at most 0.5 eV lower.", "As a test of the program alone, VASP made r²SCAN+rVV10 single points on the same structures for 1099 steps of smaller fragments without spin. Its barriers differed from our DFT code's by a mean 0.004 eV (0.6% of their mean size), and by at most 0.03."], "outcome": "The top is a saddle that was converged on DFT's forces, with a negative curvature along its mode. DFT relaxations from its two sides gave the structures before and after it. Those could stop at 0.05 eV/Å, so either may be a shelf and no true minimum.", "top_above_the_reactants_eV": {"rev-vdW-DF2": 1.08, "r²SCAN+rVV10": 1.14, "optB88-vdW": 1.17, "RPBE": 1.46, "range": "0.38 eV, 31% of their mean size (0.09 eV without RPBE)"}, "top_above_the_free_molecule_eV": {"rev-vdW-DF2": -1.2, "r²SCAN+rVV10": -1.46, "optB88-vdW": -1.27, "RPBE": 1.7, "range": "3.16 eV, 225% of their mean size (0.26 eV without RPBE)", "signs": "differ, but only by RPBE's"}, "reaction_energy_eV": {"rev-vdW-DF2": -0.4, "r²SCAN+rVV10": -0.46, "optB88-vdW": -0.18, "RPBE": 1.19, "range": "1.65 eV, 296% of their mean size (0.28 eV without RPBE)", "signs": "differ, but only by RPBE's"}, "rates": {"about": "By transition-state theory, at kT/h over the highest in free energy of the top and the two sides, with no tunnelling, diffusion or count of equivalent paths. Where two fragments meet, a constant is per site, and is to be multiplied by both coverages. The adsorbate's atoms vibrate harmonically on a rigid slab, with imaginary modes and those under 50 cm⁻¹ raised to that, which understates the entropy of what is loosely bound.", "°C": [200, 300, 400], "forward": {"rev-vdW-DF2_zero_point_change_to_the_top_eV": -0.17, "rev-vdW-DF2_prefactor_over_the_top_at_300_°C_per_s": "1.2e+12", "log10_rate_constant_per_s": {"rev-vdW-DF2": [2.3, 4.1, 5.3], "r²SCAN+rVV10": [1.6, 3.5, 4.8], "optB88-vdW": [1.3, 3.2, 4.6], "RPBE": [-1.7, 0.7, 2.4], "range": [4.0, 3.4, 2.9], "range_without_RPBE": [1.0, 0.9, 0.7]}}, "backward": {"rev-vdW-DF2_zero_point_change_to_the_top_eV": -0.04, "rev-vdW-DF2_prefactor_over_the_top_at_300_°C_per_s": "6.1e+14", "log10_rate_constant_per_s": {"rev-vdW-DF2": [-0.7, 2.1, 4.1], "r²SCAN+rVV10": [-2.1, 1.0, 3.1], "optB88-vdW": [0.7, 3.2, 5.1], "RPBE": [12.1, 12.7, 13.1], "range": [14.2, 11.7, 10.0], "range_without_RPBE": [2.8, 2.2, 2.0]}}, "from_the_gas": {"about": "Of an ideal gas that is trapped at every collision, and then either leaves or takes this step, on 15 sites a nm².", "collisions_per_site_and_s_at_10_Pa": [4500.0, 4100.0, 3700.0], "log10_chance_per_collision": {"rev-vdW-DF2": [0.0, -0.2, -1.2], "r²SCAN+rVV10": [0.0, 0.0, -0.1], "optB88-vdW": [0.0, 0.0, -0.7], "RPBE": [-28.3, -25.1, -22.9], "range": [28.3, 25.1, 22.8], "range_without_RPBE": [0.0, 0.2, 1.1]}}}, "in_rev-vdW-DF2": {"apart": {"Mo((CH3)3CN)2(N(CH3)2)2*": "Mo to 1 Si; N to 1 Si (×2)", "Mo(CH3C(CH2)(CH3)N)((CH3)3CN)(N(CH3)2)2*": "Mo to 2 Mo and 3 Si; C to 1 Si; N to 1 Mo and 1 Si; N to 1 Si; C to 1 Mo; H to 1 Mo; N to 1 Mo", "H*": "H to 2 Mo"}, "along_the_path": {"before": {"eV_against_the_top_on_the_structures_mesh": -1.07, "parting_C25–H26_Å": 1.1, "bonded": "Mo to 1 Si; N to 1 Si (×2)"}, "top": {"eV_against_the_top_on_the_structures_mesh": 0.0, "parting_C25–H26_Å": 1.58, "bonded": "Mo to 1 Si; C to 1 Mo; H to 2 Mo; N to 1 Si (×2)"}, "after": {"eV_against_the_top_on_the_structures_mesh": -0.09, "parting_C25–H26_Å": 1.94, "bonded": "Mo to 1 Si; C to 1 Mo; H to 2 Mo; N to 1 Si (×2)"}}, "at_the_top": {"bonds_to_the_slab_Å": {"Mo1–Si(s)": [2.59], "C25–Mo(s)": [2.47], "H26–Mo(s)": [1.8, 2.02], "N34–Si(s)": [1.95], "N43–Si(s)": [1.93]}, "own_bonds_Å": {"C2–C6": 1.54, "C6–C7": 1.54, "C6–C11": 1.54, "Mo1–N15": 1.77, "C6–N15": 1.44, "C16–C20": 1.54, "C20–C21": 1.54, "C20–C25": 1.55, "Mo1–N29": 1.75, "C20–N29": 1.44, "Mo1–N34": 2.26, "C30–N34": 1.49, "N34–C35": 1.49, "Mo1–N43": 2.24, "C39–N43": 1.49, "N43–C44": 1.49}, "bader_charge_e": -0.9, "bader_charges_e": {"Mo1": 1.9, "C2": 0.03, "C6": 0.4, "C7": 0.03, "C11": 0.03, "N15": -1.04, "C16": 0.03, "C20": 0.39, "C21": 0.02, "C25": -0.2, "N29": -1.02, "C30": 0.27, "N34": -1.27, "C35": 0.27, "C39": 0.27, "N43": -1.28, "C44": 0.27}, "work_function_eV": {"clean": 4.94, "with_it": 3.4}, "d_band_centre_of_the_bonded_atoms_when_clean_eV": -0.32, "largest_move_of_a_slab_atom_Å": 0.28, "wavenumbers_cm-1": "732i 41 51 57 70 75 85 95 103 107 122 145 173 191 203 210 216 221 224 239 245 245 250 263 267 273 279 286 290 295 298 300 304 308 324 348 360 369 427 448 454 459 469 493 509 526 552 561 573 616 777 785 810 857 862 891 895 896 919 930 981 987 988 1007 1009 1038 1061 1065 1067 1090 1091 1104 1122 1129 1131 1153 1170 1185 1186 1189 1190 1199 1222 1331 1336 1341 1351 1370 1372 1376 1379 1394 1397 1413 1415 1418 1419 1422 1423 1424 1430 1430 1434 1435 1435 1438 1442 1446 1446 1450 1464 1636 2900 2905 2910 2912 2934 2936 2940 2940 2943 2949 2982 2987 2990 2993 2994 3006 3010 3011 3011 3012 3018 3020 3021 3022 3023 3024 3026 3029 3032", "structure_Å": "Mo1 0.00 0.00 2.40; C2 -1.46 2.07 5.64; H3 -1.03 2.96 5.15; H4 -1.60 2.29 6.71; H5 -2.45 1.90 5.19; C6 -0.55 0.85 5.44; C7 0.82 1.11 6.08; H8 1.49 0.25 5.93; H9 1.29 2.01 5.65; H10 0.71 1.28 7.16; C11 -1.18 -0.39 6.11; H12 -1.30 -0.22 7.19; H13 -0.55 -1.27 5.96; H14 -2.18 -0.60 5.69; N15 -0.38 0.58 4.04; C16 2.47 -2.30 4.09; H17 3.12 -3.13 4.37; H18 1.65 -2.23 4.83; H19 3.05 -1.37 4.14; C20 1.89 -2.52 2.68; C21 1.07 -3.82 2.66; H22 0.60 -3.98 1.68; H23 0.29 -3.79 3.43; H24 1.73 -4.67 2.86; C25 3.07 -2.57 1.68; H26 2.33 -1.90 0.46; H27 3.66 -3.46 1.95; H28 3.73 -1.70 1.82; N29 1.02 -1.42 2.35; C30 -2.23 -2.09 2.58; H31 -1.89 -2.06 3.63; H32 -1.63 -2.82 2.02; H33 -3.29 -2.41 2.55; N34 -2.09 -0.74 1.97; C35 -3.08 0.18 2.60; H36 -2.93 1.20 2.24; H37 -2.96 0.16 3.69; H38 -4.11 -0.14 2.34; C39 2.73 1.36 2.72; H40 2.51 1.17 3.78; H41 3.42 2.22 2.63; H42 3.23 0.47 2.28; N43 1.47 1.63 1.98; C44 0.92 2.94 2.45; H45 0.81 2.92 3.54; H46 1.61 3.76 2.16; H47 -0.06 3.12 1.98; Si(s) -0.46 0.61 -0.08; Mo(s) 3.01 -3.05 -0.74; Mo(s) 1.69 -0.68 -1.02; Si(s) -2.50 -0.73 0.06; Si(s) 1.78 1.68 0.07"}}, "notes": ["Whatever has over nine atoms other than H is in a wider cell than the rest. Each energy is taken against its own cell's clean slab.", "In RPBE the reactant lies above the free molecule at this structure, so that method's rates here mean little."], "run_times": ["a search for a fragment's poses with the learned potential PET-MAD (137 atoms): 2,046 s on 16 vCPUs (AMD EPYC).", "a search for a step's saddles with the learned potential PET-MAD (137 atoms): 1,332 s on 16 vCPUs (Intel Xeon).", "rev-vdW-DF2 search for a saddle and its ends in our DFT code, with the learned potential PET-MAD choosing the steps, 2 runs (137 atoms): 819 to 2,891 s each on 16 vCPUs (AMD EPYC).", "rev-vdW-DF2 relaxation of a slab in our DFT code (90 atoms): 49 s on 16 vCPUs (AMD EPYC).", "rev-vdW-DF2 single point on a slab in our DFT code, with a search for lower electronic states, 3 runs (90 to 137 atoms): 149 to 879 s each on 16 vCPUs (Intel Xeon).", "r²SCAN+rVV10 single point on a slab in our DFT code, with a search for lower electronic states, 2 runs (90 to 137 atoms): 187 to 367 s each on 16 vCPUs (AMD EPYC).", "optB88-vdW single point on a slab in our DFT code, with a search for lower electronic states, 2 runs (90 to 137 atoms): 125 to 211 s each on 16 vCPUs (Intel Xeon).", "RPBE single point on a slab in our DFT code, with a search for lower electronic states, 2 runs (90 to 137 atoms): 66 to 104 s each on 16 vCPUs (AMD EPYC).", "searches for saddles and their ends with a learned potential, and not DFT (137 atoms): 37 s on one shared H100.", "rev-vdW-DF2 force constants of an adsorbate by finite differences in our DFT code, 8 runs (137 atoms): 780 to 2,199 s each on 16 vCPUs (AMD EPYC, Intel Xeon)."]}